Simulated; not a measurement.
{"material": "amorphous Ge₁₈Sb₆Se₇₆", "nominal_atomic_percent": {"Ge": 18.0, "Sb": 6.0, "Se": 76.0}, "how_its_cells_were_made": "A learned potential (a NEP) cooled 6 melts of about 100 atoms (starting temperature 1200 K) at 0.7 K/ps, under 0.3 GPa, and another, PET-MAD, annealed them. VASP, in r²SCAN+rVV10 without spin, then relaxed each glass's atoms and volume at 0 K. The melts were cooled under a load, which was chosen to bring six trial glasses near their measured densities. So fast a quench leaves more disorder than a real glass has, and the composition may really crystallise or unmix.", "cells": 6, "density": {"method": "The volume that VASP's r²SCAN+rVV10 gave after the learned potential's quench.", "known_error": "It was about 4% under the measured density in 32 chalcogenide glasses and films.", "g_per_cm3": 4.34}, "thermal_conductivity": {"method": "Calculated by the harmonic theory of Allen and Feldman, in r²SCAN+rVV10 without spin, by our plane-wave PAW DFT code. That relaxed each cell's atoms again at its volume, to 0.003 eV/Å, and found its force constants by perturbation theory, at 300 eV and Γ. They were interpolated to 4×4×4 wavevectors, with the long-ranged forces of the Born charges. A mode's diffusivity sums its couplings to the others by the heat flux, and we gave that sum's delta function a Gaussian's standard deviation of 0.36 to 0.38 meV, which is four spacings of the lower half of the modes. The modes have Bose–Einstein statistics, and the structure is frozen at every temperature. Anharmonicity, the long free paths of sound waves, any electrons' heat and a film's interfaces are left out.", "known_error": "It usually reads low, and it failed its check on changes. For about 35 chalcogenide glasses and films at room temperature, it gave a median of about 0.75 of the measured value, and 0.6 to 1.15 for eight in ten. Most bulk selenides read about 0.7, as did Ge₂Sb₂Te₅, the best-measured film, while one laboratory's films and two Te-rich glasses mostly read high. It followed the changes among bulk Ge–Ga–Se glasses, but among like tellurides it did worse than assuming none. Other temperatures are unchecked, and many such glasses soften or crystallise below 600 K.", "numerical_tests": "In tests on about ten chalcogenide cells, another k-point moved the value at 300 K by up to 4%, and the recommended 500 eV by about 1% at most. Leaving out the Born charges' forces lowered it by 2 to 6%. VASP's force constants, with our own sum, gave 7% more in one cell. Twice the atoms moved GeSe₂'s by −1 ± 3%.", "at_300_k_w_per_m_k": 0.139, "its_standard_error_over_the_cells": 0.004, "by_cell_at_300_k_w_per_m_k": {"1": 0.139, "2": 0.132, "3": 0.133, "4": 0.155, "5": 0.145, "6": 0.127}, "thermal_diffusivity_at_300_k_mm2_per_s": 0.108, "by_temperature_w_per_m_k": {"100 K": 0.126, "150 K": 0.133, "200 K": 0.136, "250 K": 0.138, "300 K": 0.139, "400 K": 0.139, "500 K": 0.14, "600 K": 0.14}}, "minimum_thermal_conductivity": {"method": "Cahill and Pohl's formula, for comparison, with the speeds of sound from Voigt's averages of VASP's r²SCAN+rVV10 elastic constants. For those a learned potential proposed how the ions follow a strain.", "known_error": "It reads high. For about 35 chalcogenides, the value at 300 K was a median 1.3 times the measured one, and 1.1 to 2.1 for eight in ten. Such cells' Young's moduli average about 14% under the measured ones, so the speeds are probably a little low.", "longitudinal_and_transverse_speeds_km_per_s": [2.11, 1.14], "at_300_k_w_per_m_k": 0.25, "at_high_temperature_w_per_m_k": 0.25}, "thermodynamics": {"method": "Our harmonic sums over the same r²SCAN+rVV10 modes of our DFT code, at constant volume.", "known_error": "They weren't checked against measurements. They leave out anharmonicity, expansion, the glass transition and the configurational entropy.", "heat_capacity_j_per_g_k": {"100 K": 0.216, "150 K": 0.256, "200 K": 0.277, "250 K": 0.288, "300 K": 0.294, "400 K": 0.301, "500 K": 0.304, "600 K": 0.306}, "vibrational_entropy_at_300_k_j_per_k_and_mole_of_atoms": 42.0, "zero_point_energy_mev_per_atom": 26.6}, "vibrations": {"method": "Our sums over the same harmonic r²SCAN+rVV10 modes and Allen–Feldman diffusivities of our DFT code, with the cells pooled. A participation ratio is 1 where all atoms share a mode's energy equally.", "known_error": "They weren't checked against measurements. In four cells of various glasses, VASP's wavenumbers agreed within about 5 cm⁻¹ (root mean square). So small a cell describes the lowest band poorly, and overstates a localised mode's participation ratio.", "columns": ["per cent of the modes", "their mean diffusivity in mm²/s", "per cent of the conductivity at 300 K", "their mean participation ratio at Γ", "per cent of the infrared intensity at Γ, by the Born charges of every cell"], "by_wavenumber_per_cm": {"0 to 20": [3.3, 0.423, 13.6, 0.38, 0.2], "20 to 40": [9.6, 0.264, 24.6, 0.46, 1.1], "40 to 60": [10.4, 0.195, 19.6, 0.46, 1.7], "60 to 80": [10.9, 0.15, 15.7, 0.45, 2.9], "80 to 100": [10.5, 0.114, 11.4, 0.43, 3.4], "100 to 120": [8.5, 0.073, 5.9, 0.36, 3.5], "120 to 140": [5.3, 0.041, 2.1, 0.25, 2.7], "140 to 160": [1.7, 0.015, 0.2, 0.12, 1.5], "160 to 180": [0.9, 0.007, 0.1, 0.05, 2.4], "180 to 200": [6.1, 0.018, 1.0, 0.12, 10.2], "200 to 220": [4.6, 0.014, 0.6, 0.1, 7.7], "220 to 240": [3.6, 0.01, 0.3, 0.08, 6.4], "240 to 260": [6.6, 0.027, 1.5, 0.14, 20.5], "260 to 280": [8.5, 0.025, 1.8, 0.14, 17.0], "280 to 300": [6.4, 0.022, 1.2, 0.12, 12.1], "300 to 320": [2.9, 0.017, 0.4, 0.08, 6.5], "320 to 340": [0.2, 0.001, 0.0, 0.04, 0.2]}}, "dielectric_response": {"method": "Perturbation theory in r²SCAN+rVV10 by our DFT code, on one shifted k-point, with the ions' part from the harmonic modes at Γ. One soft mode can dominate that part in a cell, so these are medians over every cell.", "known_error": "These weren't checked against measurements, and defect levels in a quenched cell's gap can inflate them. In 99 chalcogenide cells the electronic constant was a median 6% above that of a method in VASP, and the static one 9%. In cells 1, 2, 4 and 6, the program warned that the k-points may be too few for this response.", "electronic_dielectric_constant": 7.09, "static_dielectric_constant": 10.3, "mean_born_charges_e": {"Ge": 2.43, "Sb": 2.54, "Se": -0.77}}, "run_times": ["r²SCAN+rVV10 relaxation, perturbation theory with a field and Allen–Feldman sums in our DFT code, 6 runs (100 atoms): 1,008 to 1,380 s each on 16 vCPUs (AMD EPYC)."]}